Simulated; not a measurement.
{"formula": "Sr2Au3P", "space_group": "Pmm2", "property": "Mössbauer parameters", "of": {"nucleus": "197Au"}, "method": {"name": "r²SCAN", "program": "dft", "known_error": "Those of linear gold(I) were 11 to 38% too small, and those of square-planar gold(III) up to 1.9 mm/s off, most of all where the measured one is near zero."}, "notes": ["Spin–orbit coupling is left out, which can move the gradients at and beside Au. In our tests it moved some heavy elements' by next to nothing, and Bi's in Bi₂Se₃ by over half.", "Where the asymmetry is near 1, the signs and Vzz's axis say little.", "The line was fitted to shifts from −1.47 to +2.45 mm/s, so one outside that range may be further off."], "values": {"sites": {"Au1": {"isomer_shift_mm_per_s": null, "quadrupole_splitting_mm_per_s": 5.09, "Vzz_1e21_V_per_m2": 45.1, "asymmetry": 0.63, "Vzz_axis": "along a"}, "Au2": {"isomer_shift_mm_per_s": null, "quadrupole_splitting_mm_per_s": 3.91, "Vzz_1e21_V_per_m2": 36.8, "asymmetry": 0.08, "Vzz_axis": "along a"}, "Au3": {"isomer_shift_mm_per_s": null, "quadrupole_splitting_mm_per_s": 4.11, "Vzz_1e21_V_per_m2": 34.0, "asymmetry": 0.95, "Vzz_axis": "along a"}}}, "structure": {"cell": {"a": 4.231, "b": 4.421, "c": 7.903}, "sites": [["Sr", "1a", 0, 0, 0], ["Sr", "1b", 0, 0.5, 0.4911], ["Au", "1c", 0.5, 0, 0.3049], ["Au", "1c", 0.5, 0, 0.6545], ["Au", "1d", 0.5, 0.5, 0.8586], ["P", "1d", 0.5, 0.5, 0.1731]], "relaxed_in": "r²SCAN", "starting_structure": "a calculated one from the Alexandria database"}, "ground_state": {"method": "r²SCAN", "program": "dft", "energy_above_hull_meV_per_atom": 54, "magnetic_order": "none"}, "notes_on_the_results": {"notes": ["The parameters are for atoms at rest. Velocities are for the γ ray of 77.3 keV. The splitting has the sign of eQVzz, for the ground level's tabulated quadrupole moment Q of +547 mb (Stone, IAEA, INDC(NDS)-0833, 2021). A site's number counts its element's sites in the structure's order.", "At Au1 the isomer shift comes out as +3.97 mm/s.", "At Au2 the isomer shift comes out as +4.67 mm/s.", "At Au3 the isomer shift comes out as +4.88 mm/s.", "By Löwdin's projections in the DFT code, Au1's d orbitals hold 9.62 electrons, and dxy + dx²−y² − (dxz + dyz)/2 − dz² is −0.06, with z along the axis of Vzz; Au2's d orbitals hold 9.73 electrons, and dxy + dx²−y² − (dxz + dyz)/2 − dz² is 0.00, with z along the axis of Vzz; Au3's d orbitals hold 9.68 electrons, and dxy + dx²−y² − (dxz + dyz)/2 − dz² is −0.04, with z along the axis of Vzz. These counts move charge from anions to cations, so they compare only between sites with like neighbours, and to about 0.03 electron. A positive imbalance makes Vzz more positive, but uneven p orbitals, which aren't counted, often outweigh it.", "The isomer shift is against a source in Pt, from the density at the nucleus by a straight line that is fitted to the measured shifts of 12 sites. It misses those by nearly a fifth of their range, so the shift isn't given as a value."]}, "run_times": {"this_property": ["r²SCAN single point with electric field gradients (6 atoms, 2,688 k-points): 4.2 min on 4 vCPUs (Intel Xeon).", "r²SCAN single point with electric field gradients on a coarser k-mesh as a check (6 atoms, 1,320 k-points): 1.8 min on 4 vCPUs (Intel Xeon).", "r²SCAN single point (6 atoms, 630 k-points): 45 s on 4 vCPUs (Intel Xeon).", "Together these used 27 vCPU-minutes."]}}